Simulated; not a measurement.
{"formula": "K4MgBr6", "space_group": "R-3c", "property": "effective masses", "method": {"name": "r²SCAN+rVV10 without spin–orbit coupling or phonons, as the bare bands' conductivity masses, averaged over each edge's carriers at 300 K", "program": "The DFT code and BoltzTraP2 26.3.1", "known_error": "We have no test on bands as narrow as its holes', whose masses depend strongly on the functional, and whose real carriers often hop as small polarons, while in our tests the electrons' masses of 12 semiconductors were 8% off HSE06's."}, "notes": ["A carrier's mass is the harmonic mean over directions.", "The distance to the next band is the least at one k-point, among the states within 0.1 eV of the edge.", "Coordinates of k are in the reciprocal axes of the conventional cell.", "The remaining notes are on the crystal's structure and ground state.", "The gap of a halide in r²SCAN+rVV10 is typically 25 to 35% too narrow, by our tests."], "caution": "Some of these results are doubtful; see the notes after them.", "values": {"electron_mass_mₑ": 0.37, "electron_masses_by_direction_mₑ": {"in the ab plane": 0.37, "along c": 0.35}, "electron_density_of_states_mass_mₑ": 0.36, "effective_density_of_conduction_states_at_300_K_per_cm3": 5.4e+18, "conduction_bottom_at": "Γ", "distance_to_the_next_conduction_band_eV": 1.39, "hole_mass_mₑ": 9.9, "hole_masses_by_direction_mₑ": {"in the ab plane": 8.1, "along c": 18}, "hole_density_of_states_mass_mₑ": 17, "effective_density_of_valence_states_at_300_K_per_cm3": 1.7e+21, "valence_top_at": "near k = (0.28, 0.28, 0)", "distance_to_the_next_valence_band_eV": 0.0}, "structure": {"cell": {"a": 12.495, "c": 15.454}, "sites": [["K", "6a", 0, 0, 0.25], ["K", "18e", 0.3777, 0, 0.25], ["Mg", "6b", 0, 0, 0], ["Br", "36f", 0.032, 0.1904, 0.3992]], "relaxed_in": "r²SCAN+rVV10", "starting_structure": "a calculated one from the Alexandria database"}, "ground_state": {"method": "r²SCAN+rVV10", "program": "dft", "energy_above_hull_meV_per_atom": 0, "magnetic_order": "none"}, "notes_on_the_results": {"notes": ["With spin–orbit coupling the valence top is at Γ, so the holes' masses may differ from these.", "A check of the slopes at some points suggests that the interpolation makes the holes about 12% too heavy."]}, "run_times": {"this_property": ["r²SCAN+rVV10 single point with band energies, 6 runs (22 atoms, 3×3×3 k-mesh): from 5 s (bands at 16 k-points) to 86 s (bands at 320 k-points) on 16 vCPUs, summing to 4.0 min.", "r²SCAN+rVV10 single point with band energies (22 atoms, 3×3×3 k-mesh, bands at 1 k-point): 13 s on 4 vCPUs (Intel Xeon).", "BoltzTraP2, band interpolation and Boltzmann transport (22 atoms, 13 bands, 379 irreducible k-points): 9 s on 4 vCPUs (Intel Xeon).", "Together these used 66 vCPU-minutes."]}}